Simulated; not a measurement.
{"formula": "TiCu2Au", "space_group": "F-43m", "property": "relaxed structure and formation energy", "method": {"name": "r²SCAN", "program": "our DFT code", "known_error": "On alloys and other crystals with few anions or none in our tests, it missed measured formation enthalpies by 0.05 eV per atom and volumes by 1.5% on average. Its competing phases and elements may have used any of our builds. Put on one zero, their energies agreed within 0.13 meV per atom in nine of ten, but about one magnetic run in fifty ended in another state."}, "notes": ["A learned potential took the relaxation's first steps, and DFT finished it. No distortion of lower symmetry was looked for, except any that an order of spins or orbitals brings, so the crystal may be unstable against one.", "The values with spin–orbit coupling rest on a further run, with no atom moved. All the others leave it out. In our tests on six compounds, our DFT code and VASP differed by 0.01 eV per atom on average in the coupling's effect on the formation energy.", "The hull is built from a list of measured and predicted phases of these elements, in the same method. Most of those were relaxed by a learned potential and then loosely by DFT, which in a few left the potential's cell as it was.", "In our tests the cohesive energies of 22 transition metals missed by 0.4 eV per atom on average, and a compound carries its elements' errors in proportion.", "The states at the Fermi level are averaged over about 0.1 eV.", "A label such as Cu1 counts that element's sites, in the structure's order.", "The formation energy is relative to ω-Ti (lower in r²SCAN than its usual form), fcc Cu and fcc Au.", "Our list of phases has no other structure of this formula, so none was compared."], "values": {"formation_energy_eV_per_atom": -0.16, "energy_above_hull_meV_per_atom": 81, "cohesive_energy_eV_per_atom": 4.13, "band_gap_eV": 0.0, "states_at_fermi_level_per_eV_per_atom": 0.79, "unenhanced_sommerfeld_coefficient_mJ_per_K2_per_mol_of_atoms": 1.86, "density_g_per_cm3": 10.86, "volume_Å3_per_atom": 14.22, "magnetic_order": "none", "formation_energy_with_spin_orbit_eV_per_atom": -0.184, "band_gap_with_spin_orbit_eV": 0.0, "states_at_fermi_level_with_spin_orbit_per_eV_per_atom": 0.74, "dimensions_of_bonding": 3, "is_polar": false, "nearest_neighbours_Å": {"Cu–Cu": 2.64, "Ti–Au": 2.64, "Ti–Cu": 2.64}, "neighbours": {"Ti": "10 Cu (4 at 2.64 and 6 at 3.05 Å) and 4 Au at 2.64 Å", "Cu1": "4 Cu at 2.64 Å, 4 Au at 2.64 Å and 6 Ti at 3.05 Å", "Cu2": "4 Cu at 2.64 Å, 4 Ti at 2.64 Å and 6 Au at 3.05 Å", "Au": "4 Ti at 2.64 Å and 10 Cu (4 at 2.64 and 6 at 3.05 Å)"}, "lowest_mixture_of_other_formulas": [{"formula": "TiCu4", "space_group": "Pnma", "share_of_atoms": 0.625, "formation_energy_eV_per_atom": -0.091, "structure_is_from": "the Materials Project"}, {"formula": "TiAu2", "space_group": "Cmcm", "share_of_atoms": 0.375, "formation_energy_eV_per_atom": -0.489, "structure_is_from": "our own calculations"}], "energy_above_that_mixture_meV_per_atom": 81}, "structure": {"cell": {"a": 6.105}, "sites": [["Ti", "4a", 0, 0, 0], ["Cu", "4b", 0.5, 0.5, 0.5], ["Cu", "4c", 0.25, 0.25, 0.25], ["Au", "4d", 0.75, 0.75, 0.75]], "relaxed_in": "r²SCAN", "before_relaxation": {"source": "a calculated one from the Open Quantum Materials Database", "space_group": "F-43m", "cell": {"a": 6.148}, "sites": [["Ti", "4a", 0, 0, 0], ["Cu", "4b", 0.5, 0.5, 0.5], ["Cu", "4c", 0.25, 0.25, 0.25], ["Au", "4d", 0.75, 0.75, 0.75]]}}, "notes_on_the_results": {"notes": ["No lower state came from starting with parallel or opposed spins. The first, coarse run had moments, which died in the relaxation."]}, "run_times": {"relaxation_and_ground_state": ["The learned potential PET-MAD, first guess at the structure, which DFT may not use (4 atoms): 11 s on 4 vCPUs (AMD EPYC).", "Our DFT code, r²SCAN single point, 7 runs: from 5 s (4 atoms, 8×8×8 k-mesh, light settings) to 20 s (8 atoms, 256 k-points, spin-polarised, light settings) on 4 vCPUs (Intel Xeon), summing to 75 s.", "Our DFT code, r²SCAN relaxation, 3 runs (4 atoms, 4 steps): from 14 s (9×9×9 k-mesh, spin-polarised) to 26 s (16×16×16 k-mesh) on 4 vCPUs (Intel Xeon), summing to 56 s.", "Our DFT code, r²SCAN single point with band energies (4 atoms, 9×9×9 k-mesh, bands at 132 k-points): 10 s on 4 vCPUs (Intel Xeon).", "Our DFT code, r²SCAN single point with density of states (4 atoms, 13×13×13 k-mesh): 17 s on 4 vCPUs (Intel Xeon).", "Our DFT code, r²SCAN+SOC single point with density of states (4 atoms, 13×13×13 k-mesh): 13 s on 16 vCPUs (Intel Xeon).", "Together these used 15 vCPU-minutes."]}}